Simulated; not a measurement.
{"material": "β-Al₀.₂₅In₀.₂₅Ga₁.₅O₃/β-Al₀.₅Ga₁.₅O₃ on β-Al₀.₅Ga₁.₅O₃(010)", "family": "junctions of β-Ga₂O₃'s alloys", "design": {"substrate": "beta-Al0.5Ga1.5O3", "face": "010", "first": "beta-Al0.25In0.25Ga1.5O3", "second": "beta-Al0.5Ga1.5O3"}, "junction": "β-Al₀.₂₅In₀.₂₅Ga₁.₅O₃/β-Al₀.₅Ga₁.₅O₃ on β-Al₀.₅Ga₁.₅O₃(010)", "structure": "β-gallia", "substrate": "β-Al₀.₅Ga₁.₅O₃", "face": "(010)", "method": {"program": "dft", "version": "0.2.0 for most permittivities and relaxations of superlattices", "settings": "PAW at 520 eV. Each layer is relaxed in r²SCAN as a strained bulk crystal. Its band edges are those of a dielectric-dependent hybrid, which is PBE0 with its share of exact exchange set once to the inverse of the layer's electronic permittivity in r²SCAN. r²SCAN adds the shifts from a finer k-mesh and from spin–orbit coupling. The potentials at the atoms of an r²SCAN superlattice line up the two layers, whose middles are held while the interfaces relax, and the barriers are the mean of its two interfaces'."}, "check_against_measurements": {"summary": "The barrier for electrons was compared with 10 measured junctions of β-(Al,Ga)₂O₃ on β-Ga₂O₃ (Bhuiyan et al., 2020, 2021 and 2023; Wakabayashi et al., 2018), each a valence offset from photoemission plus measured gaps, with up to 52% Al, which was rounded to eighths. Its mean error was 0.07 eV in a value and 0.12 eV in a change between two junctions, but nine of the ten come from one laboratory and are uncertain by 0.15 to 0.2 eV, and four are on (100), which isn't offered here since its calculated value depends by up to 0.2 eV on where the alloy's cell is cut. The barrier for holes, on which the type of alignment rests, failed its check, and the face's effect, alloys with In or more Al, other substrates and the gaps are unchecked.", "properties": {"barrier for electrons": {"bar": "met", "least_change_taken_as_resolved": "0.2 eV"}}, "failed": {"barrier for holes": "an error in a change of 0.133 eV, against a bar of 0.06 and 0.125 for predicting no change"}}, "warnings": "An alloy is one small ordered cell, the interfaces are undoped, and the atoms don't vibrate. Whether a layer could be grown, or would relax its strain, separate or take another structure, is untested.", "definitions": "The barrier for electrons is the second layer's conduction edge less the first's, and that for holes is the first's valence edge less the second's. Of the four methods, the last is the result, and the only one that the check against measurements speaks of. The substrate only sets the lattice in the plane. Strain is positive under tension, against a lattice that in an alloy is interpolated linearly between calculated ones.", "barriers_from_the_first_layer_into_the_second_eV": {"r²SCAN": {"electrons": 0.473, "holes": -0.084}, "HSE06": {"electrons": 0.475, "holes": -0.074}, "dielectric-dependent hybrid": {"electrons": 0.522, "holes": 0.003}, "that hybrid with spin–orbit coupling": {"electrons": 0.522, "holes": 0.003}}, "calculated_alignment": "between straddling and staggered, as one barrier is under 0.1 eV", "layers": [{"material": "β-Al₀.₂₅In₀.₂₅Ga₁.₅O₃", "is_an_ordered_model_of_an_alloy": true, "strains_along_the_cell_vectors_in_the_plane_percent": [-1.32, -1.92], "principal_strains_in_the_plane_percent": [-2.28, -1.18], "strain_along_the_growth_percent": 1.05, "mean_bonds_A": {"In–O": 2.124, "Ga–O": 1.997, "Al–O": 1.944, "Ga–O in tetrahedra": 1.837}, "electronic_permittivity_r2scan": 3.68, "share_of_exact_exchange": 0.271, "orbitals_of_the_edges_r2scan": {"valence": {"O 2p": 0.985, "Ga 3d": 0.011}, "conduction": {"O 2s": 0.309, "O 2p": 0.039, "In 5s": 0.117, "Ga 4s": 0.486, "Ga 4p": 0.009, "Al 3s": 0.038}}, "gap_eV": {"r²SCAN": 3.006, "HSE06": 4.125, "dielectric-dependent hybrid": 5.058, "that hybrid with spin–orbit coupling": 5.059}, "structure_before_relaxing_A": {"symbols": ["O", "O", "O", "O", "O", "O", "O", "O", "O", "O", "O", "O", "In", "Ga", "Ga", "Al", "Ga", "Ga", "Ga", "Ga"], "cell": [[5.761, 0.0, 0.0], [-2.910677, 11.787965, 0.0], [0.0, 0.0, 3.102284]], "positions": [[0.153448, 1.945014, 0.0], [2.739896, 2.039318, 0.0], [0.036881, 5.846831, 0.0], [2.813442, 5.941134, 0.0], [0.110427, 9.748647, 0.0], [2.696875, 9.842951, 0.0], [4.26878, 0.047152, 1.551142], [1.565766, 3.854665, 1.551142], [4.152213, 3.948968, 1.551142], [-1.30189, 7.838997, 1.551142], [1.284557, 7.933301, 1.551142], [-1.418457, 11.740813, 1.551142], [2.962416, 4.007908, 0.0], [-0.112093, 7.780057, 0.0], [1.343246, 1.886074, 1.551142], [1.507077, 9.901891, 1.551142], [4.318034, 1.060917, 0.0], [-1.467711, 10.727048, 0.0], [-0.012373, 4.833066, 1.551142], [2.862695, 6.954899, 1.551142]]}, "structure_after_relaxing_A": {"symbols": ["O", "O", "O", "O", "O", "O", "O", "O", "O", "O", "O", "O", "In", "Ga", "Ga", "Al", "Ga", "Ga", "Ga", "Ga"], "cell": [[5.761, 0.0, 0.0], [-2.910677, 11.787965, 0.0], [0.0, 0.0, 3.102276]], "positions": [[0.102936, 1.819482, 0.0], [2.674325, 1.872551, 0.0], [0.084745, 5.93167, 0.0], [2.860837, 6.135636, 0.0], [0.150117, 9.795864, 0.0], [2.62812, 9.835543, 0.0], [4.267957, -0.056268, 1.551138], [1.483926, 3.790269, 1.551138], [4.33244, 3.910696, 1.551138], [-1.252485, 7.94404, 1.551138], [1.291101, 8.042142, 1.551138], [-1.470446, 11.649114, 1.551138], [2.97279, 4.01959, 0.0], [-0.076445, 7.84991, 0.0], [1.263636, 1.768057, 1.551138], [1.490759, 9.916997, 1.551138], [4.266563, 0.931609, 0.0], [-1.500142, 10.665137, 0.0], [0.043451, 4.934636, 1.551138], [2.889044, 7.122979, 1.551138]]}}, {"material": "β-Al₀.₅Ga₁.₅O₃", "is_an_ordered_model_of_an_alloy": true, "strains_along_the_cell_vectors_in_the_plane_percent": [0.0, 0.0], "principal_strains_in_the_plane_percent": [-0.0, 0.0], "strain_along_the_growth_percent": -0.35, "mean_bonds_A": {"Al–O": 1.939, "Ga–O": 1.987, "Ga–O in tetrahedra": 1.842}, "electronic_permittivity_r2scan": 3.55, "share_of_exact_exchange": 0.282, "orbitals_of_the_edges_r2scan": {"valence": {"O 2p": 0.984, "Ga 3d": 0.011}, "conduction": {"O 2s": 0.308, "O 2p": 0.046, "Al 3s": 0.074, "Ga 4s": 0.559, "Ga 4p": 0.012}}, "gap_eV": {"r²SCAN": 3.394, "HSE06": 4.526, "dielectric-dependent hybrid": 5.583, "that hybrid with spin–orbit coupling": 5.583}, "structure_before_relaxing_A": {"symbols": ["O", "O", "O", "O", "O", "O", "O", "O", "O", "O", "O", "O", "Al", "Al", "Ga", "Ga", "Ga", "Ga", "Ga", "Ga"], "cell": [[5.761, 0.0, 0.0], [-2.910677, 11.787965, 0.0], [0.0, 0.0, 3.007]], "positions": [[0.153448, 1.945014, 0.0], [2.739896, 2.039318, 0.0], [0.036881, 5.846831, 0.0], [2.813442, 5.941134, 0.0], [0.110427, 9.748647, 0.0], [2.696875, 9.842951, 0.0], [4.26878, 0.047152, 1.5035], [1.565766, 3.854665, 1.5035], [4.152213, 3.948968, 1.5035], [-1.30189, 7.838997, 1.5035], [1.284557, 7.933301, 1.5035], [-1.418457, 11.740813, 1.5035], [2.962416, 4.007908, 0.0], [-0.112093, 7.780057, 0.0], [1.343246, 1.886074, 1.5035], [1.507077, 9.901891, 1.5035], [4.318034, 1.060917, 0.0], [-1.467711, 10.727048, 0.0], [-0.012373, 4.833066, 1.5035], [2.862695, 6.954899, 1.5035]]}, "structure_after_relaxing_A": {"symbols": ["O", "O", "O", "O", "O", "O", "O", "O", "O", "O", "O", "O", "Al", "Al", "Ga", "Ga", "Ga", "Ga", "Ga", "Ga"], "cell": [[5.761, 0.0, 0.0], [-2.910677, 11.787965, 0.0], [0.0, 0.0, 2.996331]], "positions": [[0.148571, 1.977294, -0.0], [2.762828, 2.112978, -0.0], [0.02595, 5.896006, -0.0], [2.824373, 5.89196, 0.0], [0.087495, 9.674987, 0.0], [2.701752, 9.810671, 0.0], [4.266325, 0.030011, 1.498166], [1.598847, 3.895765, 1.498166], [4.111105, 3.992489, 1.498166], [-1.260782, 7.795476, 1.498166], [1.251476, 7.8922, 1.498166], [-1.416002, 11.757954, 1.498166], [2.954173, 4.044732, -0.0], [-0.10385, 7.743233, 0.0], [1.365793, 1.907407, 1.498166], [1.48453, 9.880558, 1.498166], [4.314434, 1.085655, -0.0], [-1.464111, 10.702311, 0.0], [-0.021219, 4.838561, 1.498166], [2.871541, 6.949404, 1.498166]]}}], "superlattice": {"thicknesses_A": {"β-Al₀.₂₅In₀.₂₅Ga₁.₅O₃": 10.9, "β-Al₀.₅Ga₁.₅O₃": 10.5}, "atoms_held": [2, 5, 9, 12, 16, 19, 22, 25, 29, 32, 36, 39, 44, 47, 50, 53, 58, 61, 64, 67, 71, 74, 78, 81, 85, 88, 93, 96, 100, 103, 107, 110, 113, 116, 121, 124, 127, 130, 135, 138], "structure_before_relaxing_A": {"symbols": ["O", "O", "O", "O", "O", "O", "O", "O", "O", "O", "O", "O", "O", "O", "O", "O", "O", "O", "O", "O", "O", "O", "O", "O", "O", "O", "O", "O", "O", "O", "O", "O", "O", "O", "O", "O", "O", "O", "O", "O", "O", "O", "In", "In", "In", "In", "Ga", "Ga", "Ga", "Ga", "Ga", "Ga", "Al", "Al", "Al", "Al", "Ga", "Ga", "Ga", "Ga", "Ga", "Ga", "Ga", "Ga", "Ga", "Ga", "Ga", "Ga", "Ga", "Ga", "O", "O", "O", "O", "O", "O", "O", "O", "O", "O", "O", "O", "O", "O", "O", "O", "O", "O", "O", "O", "O", "O", "O", "O", "O", "O", "O", "O", "O", "O", "O", "O", "O", "O", "O", "O", "O", "O", "O", "O", "O", "O", "Al", "Al", "Al", "Al", "Al", "Al", "Al", "Ga", "Ga", "Ga", "Ga", "Ga", "Ga", "Ga", "Ga", "Ga", "Ga", "Ga", "Ga", "Ga", "Ga", "Ga", "Ga", "Ga", "Ga", "Ga", "Ga", "Ga"], "cell": [[5.761, 0.0, 0.0], [-2.910677, 11.787965, 0.0], [0.0, 0.0, 21.345124]], "positions": [[0.102936, 1.819482, 0.0], [0.102936, 1.819482, 3.102276], [0.102936, 1.819482, 6.204552], [0.102936, 1.819482, 9.306828], [2.674325, 1.872551, 3.102276], [2.674325, 1.872551, 6.204552], [2.674325, 1.872551, 9.306828], [0.084745, 5.93167, 0.0], [0.084745, 5.93167, 3.102276], [0.084745, 5.93167, 6.204552], [0.084745, 5.93167, 9.306828], [2.860837, 6.135636, 3.102276], [2.860837, 6.135636, 6.204552], [2.860837, 6.135636, 9.306828], [0.150117, 9.795864, 0.0], [0.150117, 9.795864, 3.102276], [0.150117, 9.795864, 6.204552], [0.150117, 9.795864, 9.306828], [2.62812, 9.835543, 3.102276], [2.62812, 9.835543, 6.204552], [2.62812, 9.835543, 9.306828], [1.35728, 11.731697, 1.551138], [1.35728, 11.731697, 4.653414], [1.35728, 11.731697, 7.75569], [1.483926, 3.790269, 1.551138], [1.483926, 3.790269, 4.653414], [1.483926, 3.790269, 7.75569], [1.483926, 3.790269, 10.857966], [4.33244, 3.910696, 1.551138], [4.33244, 3.910696, 4.653414], [4.33244, 3.910696, 7.75569], [-1.252485, 7.94404, 1.551138], [-1.252485, 7.94404, 4.653414], [-1.252485, 7.94404, 7.75569], [-1.252485, 7.94404, 10.857966], [1.291101, 8.042142, 1.551138], [1.291101, 8.042142, 4.653414], [1.291101, 8.042142, 7.75569], [-1.470446, 11.649114, 1.551138], [-1.470446, 11.649114, 4.653414], [-1.470446, 11.649114, 7.75569], [-1.470446, 11.649114, 10.857966], [2.97279, 4.01959, 0.0], [2.97279, 4.01959, 3.102276], [2.97279, 4.01959, 6.204552], [2.97279, 4.01959, 9.306828], [-0.076445, 7.84991, 3.102276], [-0.076445, 7.84991, 6.204552], [-0.076445, 7.84991, 9.306828], [1.263636, 1.768057, 1.551138], [1.263636, 1.768057, 4.653414], [1.263636, 1.768057, 7.75569], [1.490759, 9.916997, 1.551138], [1.490759, 9.916997, 4.653414], [1.490759, 9.916997, 7.75569], [1.490759, 9.916997, 10.857966], [4.266563, 0.931609, 0.0], [4.266563, 0.931609, 3.102276], [4.266563, 0.931609, 6.204552], [4.266563, 0.931609, 9.306828], [-1.500142, 10.665137, 3.102276], [-1.500142, 10.665137, 6.204552], [-1.500142, 10.665137, 9.306828], [0.043451, 4.934636, 1.551138], [0.043451, 4.934636, 4.653414], [0.043451, 4.934636, 7.75569], [2.889044, 7.122979, 1.551138], [2.889044, 7.122979, 4.653414], [2.889044, 7.122979, 7.75569], [2.889044, 7.122979, 10.857966], [0.148571, 1.977294, 12.356131], [0.148571, 1.977294, 15.352462], [0.148571, 1.977294, 18.348793], [2.762828, 2.112978, 12.356131], [2.762828, 2.112978, 15.352462], [2.762828, 2.112978, 18.348793], [2.762828, 2.112978, -0.0], [0.02595, 5.896006, 12.356131], [0.02595, 5.896006, 15.352462], [0.02595, 5.896006, 18.348793], [2.824373, 5.89196, 12.356131], [2.824373, 5.89196, 15.352462], [2.824373, 5.89196, 18.348793], [2.824373, 5.89196, -0.0], [0.087495, 9.674987, 12.356131], [0.087495, 9.674987, 15.352462], [0.087495, 9.674987, 18.348793], [2.701752, 9.810671, 12.356131], [2.701752, 9.810671, 15.352462], [2.701752, 9.810671, 18.348793], [2.701752, 9.810671, -0.0], [4.266325, 0.030011, 10.857966], [4.266325, 0.030011, 13.854297], [4.266325, 0.030011, 16.850628], [4.266325, 0.030011, 19.846959], [1.598847, 3.895765, 13.854297], [1.598847, 3.895765, 16.850628], [1.598847, 3.895765, 19.846959], [4.111105, 3.992489, 10.857966], [4.111105, 3.992489, 13.854297], [4.111105, 3.992489, 16.850628], [4.111105, 3.992489, 19.846959], [-1.260782, 7.795476, 13.854297], [-1.260782, 7.795476, 16.850628], [-1.260782, 7.795476, 19.846959], [1.251476, 7.8922, 10.857966], [1.251476, 7.8922, 13.854297], [1.251476, 7.8922, 16.850628], [1.251476, 7.8922, 19.846959], [-1.416002, 11.757954, 13.854297], [-1.416002, 11.757954, 16.850628], [-1.416002, 11.757954, 19.846959], [2.954173, 4.044732, 12.356131], [2.954173, 4.044732, 15.352462], [2.954173, 4.044732, 18.348793], [-0.10385, 7.743233, 12.356131], [-0.10385, 7.743233, 15.352462], [-0.10385, 7.743233, 18.348793], [-0.10385, 7.743233, -0.0], [1.365793, 1.907407, 10.857966], [1.365793, 1.907407, 13.854297], [1.365793, 1.907407, 16.850628], [1.365793, 1.907407, 19.846959], [1.48453, 9.880558, 13.854297], [1.48453, 9.880558, 16.850628], [1.48453, 9.880558, 19.846959], [4.314434, 1.085655, 12.356131], [4.314434, 1.085655, 15.352462], [4.314434, 1.085655, 18.348793], [-1.464111, 10.702311, 12.356131], [-1.464111, 10.702311, 15.352462], [-1.464111, 10.702311, 18.348793], [-1.464111, 10.702311, -0.0], [-0.021219, 4.838561, 10.857966], [-0.021219, 4.838561, 13.854297], [-0.021219, 4.838561, 16.850628], [-0.021219, 4.838561, 19.846959], [2.871541, 6.949404, 13.854297], [2.871541, 6.949404, 16.850628], [2.871541, 6.949404, 19.846959]]}, "structure_after_relaxing_A": {"symbols": ["O", "O", "O", "O", "O", "O", "O", "O", "O", "O", "O", "O", "O", "O", "O", "O", "O", "O", "O", "O", "O", "O", "O", "O", "O", "O", "O", "O", "O", "O", "O", "O", "O", "O", "O", "O", "O", "O", "O", "O", "O", "O", "In", "In", "In", "In", "Ga", "Ga", "Ga", "Ga", "Ga", "Ga", "Al", "Al", "Al", "Al", "Ga", "Ga", "Ga", "Ga", "Ga", "Ga", "Ga", "Ga", "Ga", "Ga", "Ga", "Ga", "Ga", "Ga", "O", "O", "O", "O", "O", "O", "O", "O", "O", "O", "O", "O", "O", "O", "O", "O", "O", "O", "O", "O", "O", "O", "O", "O", "O", "O", "O", "O", "O", "O", "O", "O", "O", "O", "O", "O", "O", "O", "O", "O", "O", "O", "Al", "Al", "Al", "Al", "Al", "Al", "Al", "Ga", "Ga", "Ga", "Ga", "Ga", "Ga", "Ga", "Ga", "Ga", "Ga", "Ga", "Ga", "Ga", "Ga", "Ga", "Ga", "Ga", "Ga", "Ga", "Ga", "Ga"], "cell": [[5.761, 0.0, 0.0], [-2.910677, 11.787965, 0.0], [0.0, 0.0, 21.345124]], "positions": [[0.10839, 1.89211, 0.03416], [0.096542, 1.833229, 3.116039], [0.102936, 1.819482, 6.204552], [0.101669, 1.879113, 9.30281], [2.674145, 1.88547, 3.118017], [2.674325, 1.872551, 6.204552], [2.690715, 1.899428, 9.299961], [0.043469, 5.932327, 0.007888], [0.086418, 5.925397, 3.10741], [0.084745, 5.93167, 6.204552], [0.046933, 5.873024, 9.32617], [2.8684, 6.144067, 3.108922], [2.860837, 6.135636, 6.204552], [2.839057, 6.125825, 9.278242], [0.114663, 9.716556, 0.072151], [0.143613, 9.786393, 3.101791], [0.150117, 9.795864, 6.204552], [0.13616, 9.767725, 9.316964], [2.628541, 9.816714, 3.114199], [2.62812, 9.835543, 6.204552], [2.625227, 9.835187, 9.285877], [1.351587, 11.727129, 1.575932], [1.35728, 11.731697, 4.653414], [1.353773, 11.728336, 7.755004], [1.499385, 3.8061, 1.548745], [1.483926, 3.790269, 4.653414], [1.500311, 3.794504, 7.773915], [1.548775, 3.842647, 10.976176], [4.343867, 3.897727, 1.540876], [4.33244, 3.910696, 4.653414], [4.323466, 3.904382, 7.775838], [-1.219796, 7.896091, 1.508534], [-1.252485, 7.94404, 4.653414], [-1.251018, 7.935272, 7.764109], [-1.259213, 7.855698, 10.90091], [1.267374, 8.011951, 1.528516], [1.291101, 8.042142, 4.653414], [1.281291, 8.034459, 7.757977], [-1.466126, 11.679157, 1.58316], [-1.470446, 11.649114, 4.653414], [-1.471097, 11.663041, 7.750804], [-1.444448, 11.704003, 10.812877], [3.001987, 4.035044, -0.031423], [2.981028, 4.035485, 3.094138], [2.97279, 4.01959, 6.204552], [2.999086, 4.036464, 9.366575], [-0.084731, 7.834, 3.091449], [-0.076445, 7.84991, 6.204552], [-0.099383, 7.801322, 9.333667], [1.273358, 1.803593, 1.581916], [1.263636, 1.768057, 4.653414], [1.272037, 1.790841, 7.74903], [1.464933, 9.896513, 1.590417], [1.490759, 9.916997, 4.653414], [1.485068, 9.905932, 7.748667], [1.468183, 9.892155, 10.807157], [4.28994, 0.97038, 0.06092], [4.263093, 0.944487, 3.115742], [4.266563, 0.931609, 6.204552], [4.283924, 0.945329, 9.290721], [-1.506718, 10.663549, 3.110583], [-1.500142, 10.665137, 6.204552], [-1.501889, 10.669599, 9.292034], [0.049885, 4.938164, 1.551219], [0.043451, 4.934636, 4.653414], [0.045461, 4.919508, 7.752193], [2.893106, 7.141664, 1.565095], [2.889044, 7.122979, 4.653414], [2.88417, 7.126016, 7.748299], [2.871417, 7.035786, 10.868565], [0.143551, 1.897252, 12.345576], [0.148571, 1.977294, 15.352462], [0.152661, 1.914249, 18.34544], [2.755114, 2.076034, 12.35852], [2.762828, 2.112978, 15.352462], [2.751198, 2.08857, 18.349082], [2.688103, 1.90287, 0.042733], [0.054765, 5.95086, 12.371494], [0.02595, 5.896006, 15.352462], [0.052506, 5.947008, 18.320283], [2.822634, 5.90478, 12.329483], [2.824373, 5.89196, 15.352462], [2.829956, 5.914888, 18.375558], [2.832803, 6.108863, 0.062477], [0.106402, 9.704392, 12.312409], [0.087495, 9.674987, 15.352462], [0.093914, 9.68742, 18.340497], [2.658831, 9.827807, 12.274317], [2.701752, 9.810671, 15.352462], [2.700508, 9.789961, 18.363562], [2.656722, 9.81982, 0.113819], [4.259718, -0.046297, 10.836256], [4.261161, 0.02448, 13.856468], [4.266325, 0.030011, 16.850628], [4.258919, 0.005501, 19.851516], [1.595263, 3.890446, 13.858661], [1.598847, 3.895765, 16.850628], [1.548164, 3.854678, 19.718343], [4.215853, 3.958963, 11.060442], [4.113777, 4.005991, 13.884393], [4.111105, 3.992489, 16.850628], [4.229745, 3.962521, 19.638777], [-1.263607, 7.814336, 13.856191], [-1.260782, 7.795476, 16.850628], [-1.231219, 7.852938, 19.850231], [1.275347, 7.986905, 10.879245], [1.259333, 7.908431, 13.853107], [1.251476, 7.8922, 16.850628], [1.251335, 7.933173, 19.859011], [-1.425784, 11.727139, 13.835979], [-1.416002, 11.757954, 16.850628], [-1.449356, 11.693565, 19.876271], [2.946189, 4.023879, 12.420207], [2.954173, 4.044732, 15.352462], [2.945504, 4.037363, 18.294533], [-0.08291, 7.793891, 12.374627], [-0.10385, 7.743233, 15.352462], [-0.093609, 7.781253, 18.333171], [-0.071006, 7.806895, 0.006415], [1.315271, 1.83298, 10.824238], [1.358657, 1.873991, 13.841648], [1.365793, 1.907407, 16.850628], [1.32033, 1.834966, 19.862297], [1.495403, 9.89326, 13.834032], [1.48453, 9.880558, 16.850628], [1.497134, 9.894814, 19.884969], [4.294271, 1.037386, 12.325084], [4.314434, 1.085655, 15.352462], [4.299289, 1.073312, 18.35694], [-1.4829, 10.6752, 12.326334], [-1.464111, 10.702311, 15.352462], [-1.469228, 10.69254, 18.346649], [-1.483055, 10.66779, 0.056819], [0.012933, 4.879892, 10.892433], [-0.018825, 4.850816, 13.84807], [-0.021219, 4.838561, 16.850628], [0.01821, 4.901377, 19.810557], [2.875135, 6.949496, 13.847267], [2.871541, 6.949404, 16.850628], [2.892064, 7.041343, 19.835952]]}}, "run_times": ["r²SCAN relaxation of a strained layer in the DFT code, 2 runs (20 atoms): 26 to 53 s each on 16 vCPUs (AMD EPYC, Intel Xeon).", "r²SCAN bands and permittivity of a strained layer in the DFT code, 2 runs (20 atoms): 60 to 76 s each on 16 vCPUs (AMD EPYC).", "r²SCAN, HSE06, dielectric-dependent hybrid and spin–orbit levels of a strained layer in the DFT code, 2 runs (20 atoms): 65 to 74 s each on 16 vCPUs (AMD EPYC).", "r²SCAN relaxation of the superlattice (140 atoms): 191 s on 16 vCPUs (AMD EPYC)."]}